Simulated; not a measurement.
{"formula": "MgRuAs", "space_group": "Pnma", "property": "optical response and colour of a metal", "method": {"name": "r²SCAN", "program": "dft", "known_error": "In our tests on 21 metals, its reflectance near 633 nm missed the measured one by 4 percentage points in the median, but by 19 to 28 in copper, TiN and AuAl₂, and in an earlier test by 38 in VN."}, "notes": ["The spectrum is that of independent particles, without local fields or spin–orbit coupling. The free electrons' damping isn't calculated, but taken as 0.1 eV. The transitions between bands are smeared by 0.1 eV, and their lifetimes, which would smooth peaks and dips, are left out.", "A reflectance is a flat surface's at normal incidence, and the colour is that of its mirror reflection in daylight. They and ε are means over polarisations. The film is free-standing and has that mean ε, and the sunlight is AM1.5G. The sphere is far smaller than the wavelength, and a value for a range is a mean over photon energy. The dip is the lowest clear local minimum from 390 to 750 nm, and its place is only rough.", "The lowest plasmon is taken as the first energy at which ε₁ rises through zero with an ε₂ under 2, or under 5 if that zero is sharp. The strongest peak of energy loss can lie far higher. Over 8 eV ε₁ often grazes zero, so the plasmon can be many eV wide, and another zero could have counted. Its energy hasn't been tested against measurement."], "values": {"unscreened_plasma_energy_of_free_electrons_eV": 3.41, "least_unscreened_plasma_energy_over_polarisations_eV": 2.76, "polarisation_of_plasmon_and_onset": "along b", "lowest_plasmon_eV": 19.36, "interband_onset_eV": null, "reflectance_percent": {"450 nm": 50, "550 nm": 45, "633 nm": 46, "650 nm": 46}, "permittivity_at_633_nm": {"ε1": 5.4, "ε2": 17}, "dip_in_reflectance": {"wavelength_nm": 570, "reflectance_percent": 44}, "interband_ε2": {"0.5 eV": 19, "0.75 eV": 15, "1 eV": 16, "1.25 eV": 24, "1.5 eV": 20, "2 eV": 16, "3 eV": 13, "5 eV": 7.8}, "colour_CIELAB": {"L*": 73, "a*": 2, "b*": -4, "C*": 4}, "sunlight_absorbed_by_an_opaque_piece_percent": 51, "daylight_through_a_10_nm_film_percent": 28, "width_of_hyperbolic_range_eV": 0.0, "absorption_of_a_small_sphere_in_water_um2_per_um3": {"400 to 700 nm": 12, "700 to 1350 nm": 5.0}, "mean_interband_ε2_from_800_to_2500_nm": 19}, "structure": {"cell": {"a": 6.636, "b": 4.058, "c": 7.176}, "sites": [["Mg", "4c", 0.0157, 0.25, 0.1665], ["Ru", "4c", 0.1516, 0.25, 0.5424], ["As", "4c", 0.2904, 0.25, 0.8638]], "relaxed_in": "r²SCAN", "starting_structure": "a calculated one from the Alexandria database"}, "ground_state": {"method": "r²SCAN", "program": "dft", "energy_above_hull_meV_per_atom": 56, "magnetic_order": "none"}, "notes_on_the_results": {"notes": ["The free electrons' plasma energy is 3.41 eV (2.8 along a, 4.4 along b and 2.8 along c). The plasmon is given for light polarised along b, where the crystal conducts best. That polarisation's ε₁ first rises through zero at 0.88 eV, but with an ε₂ of 17 that is too damped to count as a plasmon. The lowest zero that is sharp, or has little loss, is the plasmon at 19.36 eV.", "Up to 8 eV, the mean ε₂ of the transitions between bands has a local peak of 24 at 1.3 eV. For light polarised along b, the ε₂ of the transitions between bands is already over 1 at 0.3 eV, the lowest energy that is looked at, so no onset is given. A clear window, in which it stays under 1 just above the plasmon, is looked for only where the plasmon lies under 5 eV.", "At 633 nm, by axis, ε is 7.8 + 9.8i along a, 2.2 + 21i along b and 6.1 + 19i along c. Depending on the polarisation, it reflects 36% along a, 53% along b and 49% along c, a contrast of 17 points.", "The absorption of a small sphere of it in water has no strong, clear peak between 0.5 and 5 eV, but rises to 47 μm² per μm³ by 5 eV. The sphere's plasmon needs ε₁ near −3.5 and a small ε₂.", "From 2.65 eV to 4.37 eV, ε₁ is negative for one polarisation and positive for another, and that is the widest of several such stretches. But to count as hyperbolic it has to be larger in size than ε₂ in both, and no such range is 0.05 eV wide. Within that stretch it comes nearest at 2.88 eV, where ε is 11 + 12i along a, −4.9 + 15i along b and −2.0 + 17i along c."]}, "run_times": {"this_property": ["r²SCAN single point with independent-particle optics (12 atoms, 320 k-points, 160-point k-mesh for the optics, 163 bands, k·p interpolation between the k-points): 2.4 min on 4 vCPUs (AMD EPYC)."]}}